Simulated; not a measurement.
{"formula": "Rb2Al2Si3O10", "space_group": "Fdd2", "property": "lattice thermal conductivity", "of": {"temperature_K": 600}, "method": {"name": "the phonons' Boltzmann equation with three-phonon, four-phonon and isotope scattering, and wave-like tunnelling between branches, on forces from r²SCAN", "program": "The DFT code, phono3py 4.13 and FourPhonon 1.3, with our own scripts for the force constants", "known_error": "In our tests near 300 K, some in PBEsol, crystals that were too anharmonic for this method or had imaginary modes came out at 0.3 to 4 times the measured value."}, "notes": ["The crystal is taken as perfectly ordered, and any mixing of its elements on one kind of site, as in a solid solution, would usually lower the conductivity, and greatly if their masses differ widely.", "Wavevectors q are in the reciprocal axes of the conventional cell. After ≡ comes the shortest equivalent one.", "The remaining notes are on the crystal's structure and ground state.", "The gap in r²SCAN is typically 20 to 30% too narrow, by our tests."], "caution": "Some of these results are doubtful; see the notes after them.", "structure": {"cell": {"a": 17.266, "b": 18.605, "c": 6.522}, "sites": [["Rb", "16b", 0.0464, 0.187, 0], ["Al", "16b", 0.04, 0.0933, 0.4887], ["Si", "8a", 0, 0, 0.8714], ["Si", "16b", 0.1022, 0.4668, 0.7471], ["O", "16b", 0.0452, 0.0595, 0.7384], ["O", "16b", 0.0548, 0.4175, 0.9058], ["O", "16b", 0.0599, 0.1861, 0.4813], ["O", "16b", 0.0633, 0.459, 0.5171], ["O", "16b", 0.1033, 0.0501, 0.317]], "relaxed_in": "r²SCAN", "starting_structure": "a calculated one from the Materials Project"}, "values": {"conductivity_W_per_m_K": null}, "ground_state": {"method": "r²SCAN", "program": "dft", "energy_above_hull_meV_per_atom": 14, "magnetic_order": "none"}, "notes_on_the_results": {"notes": ["The conductivity isn't settled, since at 600 K the calculated widths of its phonons are on average 10.4% of their frequencies, and we trust this perturbation theory only up to 8%. Without four-phonon scattering, whose calculated rates are unsure once they are so high, the mean width would be 5.5%. The fitted force constants give no imaginary phonon.", "The solution itself came to 1.07 W/(m K), as a mean over directions. That and the figures below may be far off, and count as no values. In our tests, crystals that were too anharmonic mostly came out at 0.4 to 0.9 times their measured conductivities, but CuI at 4 times. The force constants were fitted to the forces in 70 randomly displaced supercells, with Born charges found by perturbation theory with r²SCAN.", "By direction, the solution came to 0.77 W/(m K) along a, 0.93 along b and 1.50 along c.", "The heat capacity is 2.33 MJ/(m³ K). In displacements as large as classical thermal motion's, the cubic forces are 19% of the harmonic ones. The strongest bonds set that figure, which says little of a loosely held atom. Over all the modes, most of which carry little heat, the phonons' widths are on average 10.4% of their frequencies, and would be 5.5% without four-phonon scattering. Four-phonon collisions make 29% of the scattering of those that carry the heat.", "Half of the heat is carried by phonons below 244 cm⁻¹, and nine tenths below 617, in a spectrum that reaches 1132 and whose widest gap runs from 779 to 944. Half is carried by free paths of over 0.61 nm, in modes that hold 8.9% of the heat capacity. Half is carried by phonons that are faster than 1.8 km/s, and half by those that live longer than 0.38 ps. These medians follow whichever modes still carry the heat, so more scattering can raise them.", "By frequency, in steps of 100 cm⁻¹ from zero, the shares of the heat are 22, 15, 25, 13, 7, 6 and 7%, with 5% above 700. By branch, counted from the lowest at each wavevector, the first 6 carry 6, 5, 2, 0, 2 and 2%, and the other 96 together 84%.", "These are the 8 modes with the largest shares of the heat on this mesh of 180 wavevectors, each with its number of equivalent wavevectors, its frequency, speed and lifetime, and their joint share: branch 2 at q = (1/3, 0, 0), ×2, 22 cm⁻¹, 3.1 km/s, 6.1 ps, 2.4%; branch 1 at q = (1/3, 1/3, 0), ×4, 17 cm⁻¹, 1.8 km/s, 5.2 ps, 1.2%; branch 1 at q = (0, 1/3, 0), ×2, 16 cm⁻¹, 2.5 km/s, 4.8 ps, 1.1%; branch 1 at q = (1/3, 0, 0), ×2, 15 cm⁻¹, 2.3 km/s, 4.9 ps, 1.0%; branch 3 at q = (0, 1/3, 0), ×2, 24 cm⁻¹, 3.3 km/s, 2.5 ps, 1.0%; branch 1 at q = (0, 0, 1/5), ×2, 26 cm⁻¹, 2.4 km/s, 1.8 ps, 0.7%; branch 33 at q = (1/3, 2/3, 2/5), ×8, 224 cm⁻¹, 3.4 km/s, 0.54 ps, 0.7%; branch 2 at q = (0, 0, 1/5), ×2, 26 cm⁻¹, 2.3 km/s, 1.5 ps, 0.6%. The modes nearest Γ also stand for the longer waves that the mesh misses, so their shares, and those of the lowest frequencies, depend on the mesh. The four-phonon rates are sampled at random, so the lifetime and share of a mode that is scattered mostly that way can be far off.", "It would be 16% higher without four-phonon scattering, the same with one isotope of each element, and 1% higher by relaxation times. Tunnelling between modes gives 71% of it, or 0.76 W/(m K), which is left out of the shares of the heat above. In grains of 100 nm, whose walls scatter every phonon, it is 1.06 W/(m K), or 99% as much. That includes 0.76 W/(m K) of tunnelling, which was calculated again with the walls' scattering added to the modes' widths. Of the heat in those grains, tunnelling aside, half is carried below 245 cm⁻¹ and nine tenths below 618, and the lowest three branches carry 12%. With tunnelling, the conductivity within such a grain is 0.76 W/(m K) along a, 0.92 along b and 1.50 along c. Tunnelling isn't calculated again for the mean values without four-phonon scattering and with one isotope of each element, but is held at 0.76 W/(m K).", "By the fitted force constants, the lowest optical mode at Γ is 38 cm⁻¹, with 94% of its kinetic energy on Rb; and the lowest mode of the waves that double the cell, at the zone-boundary point q = (0, 0, 1) ≡ (1, 1, 0), is 30 cm⁻¹, with 86% of its kinetic energy on Rb. Under 40 cm⁻¹ the fit can be off by tens of cm⁻¹, and can hide a weak instability. A mode can be low because its atoms are heavy, so these shares needn't show which atom is held most loosely.", "At 600 K its phonons are strongly damped. Heat then also shifts their frequencies, which is left out, and can change the value by a third or more.", "A separate calculation of its harmonic spectrum, by frozen waves, found no imaginary mode at its own wavevectors."]}, "run_times": {"this_property": ["Drawing of randomly displaced supercells: 5 s on 4 vCPUs (AMD EPYC).", "r²SCAN single point, 72 runs: from 7 s (102 atoms, 2 k-points) to 32 s (170 atoms, 4 k-points) on 16 vCPUs (AMD EPYC), summing to 19 min.", "r²SCAN single point, 2 runs (102 atoms, 1 k-point): 16 to 17 s each on 4 vCPUs (AMD EPYC).", "r²SCAN DFPT permittivity and Born charges with their ground state (34 atoms, 24 k-points, further k-points of its own for the field's response): 23 s on 16 vCPUs (AMD EPYC).", "phono3py and FourPhonon, phonon Boltzmann transport with three-phonon scattering and randomly sampled four-phonon processes, after a fit of force constants to given forces (34 atoms, 180 three-phonon q-points): 24 min on 16 vCPUs (AMD EPYC).", "Together these used 12 vCPU-hours."]}}